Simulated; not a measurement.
{"formula": "Fr2MnI6", "space_group": "Fm-3m", "property": "band gap", "method": {"name": "HSE06, without phonons or spin–orbit coupling", "program": "dft", "known_error": "In our tests HSE06 and r²SCAN disagreed on which magnets are half-metals, as on Co₂MnSi and Co₂FeSi, and we have no test of one spin's gap against measurement."}, "notes": ["HSE06 exaggerates a metal's splitting of the spins, and can make a half-metal of one that really has no such gap, or no moments.", "The calculation keeps the crystal's symmetry, so it could miss a gap that needs orbitals or charges to order, or atoms to pair.", "The remaining notes are on the crystal's structure and ground state.", "Nearly all the compounds of Fr from which the hull is built are copies of like elements' compounds, so a missing competing phase is likelier than usual.", "r²SCAN+U+rVV10 can choose the wrong magnetic order, or give one to a crystal that really has none."], "caution": "The crystal's structure or ground state is in some doubt; see the notes after the results.", "structure": {"cell": {"a": 11.406}, "sites": [["Fr", "8c", 0.25, 0.25, 0.25], ["Mn", "4a", 0, 0, 0], ["I", "24e", 0.2439, 0, 0]], "relaxed_in": "r²SCAN+U+rVV10 (U = 1.7 eV on Mn)", "starting_structure": "a guess, made by putting other elements into another crystal's structure, with its cell estimated from like compounds, by learned potentials and a fit to DFT's volumes"}, "values": {"band_gap_eV": 0.0, "gap_of_one_spin_eV": 3.38, "sizes_of_the_largest_moments_within_atomic_spheres_μB": {"Mn": 4.12, "I": 0.14}}, "ground_state": {"method": "r²SCAN+U+rVV10", "program": "dft", "energy_above_hull_meV_per_atom": 74, "band_gap_eV": 0.0, "band_gap_with_spin_orbit_eV": 0.0, "magnetic_order": "ferromagnetic", "kind_of_order_is_decided_in_this_method": false}, "notes_on_the_results": {"notes": ["It is a half-metal in HSE06: the minority spin has a gap of 3.38 eV, with the Fermi level about 0.1 eV above the gap's lower edge.", "In r²SCAN+U+rVV10 it isn't a half-metal.", "The remaining notes are on the crystal's structure and ground state.", "The magnetic order is undecided, since the orders that were compared may have ended in different structures or states.", "The crystal comes out as a metal with its U, which suits insulators: a U favours moments, and an order of charges or orbitals that would open a gap can be missed."]}, "run_times": {"this_property": ["HSE06 single point with band energies, 2 runs (9 atoms, 3×3×3 k-mesh, bands at 5 k-points, spin-polarised): 34 to 64 s each on 32 vCPUs (Intel Xeon).", "PBEsol+U single point, 2 runs (9 atoms, 2×2×2 k-mesh, spin-polarised): 14 to 15 s each on 4 vCPUs (Intel Xeon).", "PBEsol+U search for the lowest filling of the orbitals (9 atoms, 2×2×2 k-mesh, spin-polarised, light settings): 9 s on 4 vCPUs (Intel Xeon).", "Together these used 55 vCPU-minutes."]}}